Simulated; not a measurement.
{"formula": "NbMnPd2", "space_group": "P4/mmm", "property": "electric field gradients and quadrupole couplings", "method": {"name": "r²SCAN", "program": "our DFT code", "known_error": "In our tests on 74 crystals, none a known magnet or with a U, 83 quadrupole couplings lay typically 10% from the measured ones, but small ones can be far off, and in four salts with nearly degenerate d orbitals Fe's Mössbauer splittings were mostly 1.6 to 3 times too large."}, "notes": ["The gradients are for atoms at rest. Vzz is the tensor's principal value of largest size. A coupling is the size of eQVzz/h, for the isotope's tabulated quadrupole moment Q (Stone, IAEA, INDC(NDS)-0833, 2021).", "The gradient at Pd is what is left of large parts that cancel. In our repeats of gradients over 0.3 × 10²¹ V/m² that passed our other checks, our DFT code's and VASP's sizes differed by over a quarter at 3 of 36 sites of Pd and 12 of 55 of Pt.", "The gradients are those of the magnetic state, whose order, uneven filling of the orbitals or slight distortion can give a site a gradient or an asymmetry that the structure's symmetry forbids. Where it makes a site's atoms differ, the largest is given. An NQR line leaves out the hyperfine field of that order, which would split it.", "The remaining notes are on the crystal's structure and ground state.", "r²SCAN can give a metal moments that are too large, or that the real one lacks, and can choose the wrong order."], "caution": "Some of these results are doubtful; see the notes after them.", "values": {"sites": {"Nb": {"Vzz_1e21_V_per_m2": 1.09, "asymmetry": 0.0, "Vzz_axis": "along c", "isotope": "93Nb", "quadrupole_coupling_size_MHz": 8.44, "highest_NQR_line_MHz": 1.41}, "Mn": {"Vzz_1e21_V_per_m2": 0.18, "asymmetry": 0.0, "isotope": "55Mn", "quadrupole_coupling_size_MHz": 1.43, "highest_NQR_line_MHz": 0.429}, "Pd": {"Vzz_1e21_V_per_m2": -3.71, "asymmetry": 0.2, "isotope": "105Pd", "quadrupole_coupling_size_MHz": 59.2, "highest_NQR_line_MHz": 17.6}}}, "structure": {"cell": {"a": 3.917, "c": 3.963}, "sites": [["Nb", "1a", 0, 0, 0], ["Mn", "1c", 0.5, 0.5, 0], ["Pd", "2e", 0, 0.5, 0.5]], "relaxed_in": "r²SCAN", "starting_structure": "a calculated one from the Alexandria database"}, "ground_state": {"method": "r²SCAN", "program": "our DFT code", "energy_above_hull_meV_per_atom": 139, "magnetic_order": "ferrimagnetic"}, "notes_on_the_results": {"notes": ["By Löwdin's projections, Nb's d orbitals hold 4.28 electrons, and dxy + dx²−y² − (dxz + dyz)/2 − dz² is +0.21, with z along the axis of Vzz. These counts move charge from anions to cations, so they compare only between sites with like neighbours, and to about 0.03 electron. A positive imbalance makes Vzz more positive, but uneven p orbitals, which aren't counted, often outweigh it.", "At Mn and Pd, a coarser mesh of k-points may change the gradient by up to a quarter, or by 0.04 × 10²¹ V/m² where it is small."]}, "run_times": {"this_property": ["Our DFT code, r²SCAN single point with electric field gradients, 2 runs (4 atoms, spin-polarised): 19 s (6,300 k-points) and 44 s (16,000 k-points) on 16 vCPUs (AMD EPYC).", "Our DFT code, r²SCAN single point (4 atoms, 3,528 k-points, spin-polarised): 1.9 min on 4 vCPUs (Intel Xeon).", "Together these used 25 vCPU-minutes."]}}